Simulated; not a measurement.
{"formula": "MoCr2B4", "space_group": "Immm", "property": "magnetic ground state among collinear orders", "method": {"name": "r²SCAN", "program": "dft", "known_error": "On metals of V to Ni other than oxides and halides in our tests, it told rightly whether a magnet has a net moment or is an antiferromagnet in 82 of 96, made strong magnets' net moments 14% too large on average, and gave moments to 13 of 22 that have no magnetic order. Its competing phases and elements may have used any of our builds. Put on one zero, their energies agreed within 0.13 meV per atom in nine of ten, but about one magnetic run in fifty ended in another state."}, "notes": ["The moments are spins alone, and a site's is that within a sphere whose radius is about 0.4 of its atom's shortest bond.", "A label such as B1 counts that element's sites, in the structure's order.", "r²SCAN puts the magnetic metals Cr, Fe and Co too low in energy beside many of their compounds, so one that has been made can seem unstable, most of all where that element is among its competing phases.", "Plain r²SCAN's moments in the antiferromagnetic metals that we tested were about right where the measured ones are large, but 1 to 2 μB too high where those are about 2 μB or less. Plain r²SCAN also gives moments, small or large, to many metals that have no magnetic order."], "caution": "Some of these results are doubtful; see the notes after them.", "structure": {"cell": {"a": 2.974, "b": 3.147, "c": 13.049}, "sites": [["Mo", "2a", 0, 0, 0], ["Cr", "4j", 0.5, 0, 0.1857], ["B", "4i", 0, 0, 0.4294], ["B", "4j", 0.5, 0, 0.3557]], "relaxed_in": "r²SCAN", "starting_structure": "a calculated one from the Alexandria database"}, "values": {"magnetic_order": "antiferromagnetic", "kind_of_order_is_decided_in_this_method": true, "net_moment_μB_per_formula_unit": 0.0, "site_moments_μB": {"Mo": [0.07, -0.07], "Cr": [1.7, -1.7], "B1": [0.03, -0.03]}, "list_of_orders": [{"order": "the ground state's order (spins opposed in half of the Cr–Cr pairs at 2.75 Å, none at 3.13 Å and all at 4.80 Å)", "energy_meV_per_magnetic_atom": -66}, {"order": "spins opposed in half of the Cr–Cr pairs at 2.75 Å, all at 3.13 Å and all at 4.80 Å", "energy_meV_per_magnetic_atom": -47}, {"order": "spins opposed in half of the Cr–Cr pairs at 2.75 Å, half at 3.13 Å and all at 4.80 Å", "energy_meV_per_magnetic_atom": -40}, {"order": "spins opposed in half of the Cr–Cr pairs at 2.75 Å, none at 3.13 Å and none at 4.80 Å", "energy_meV_per_magnetic_atom": -32}, {"order": "parallel spins (1.3 μB on Cr)", "energy_meV_per_magnetic_atom": 0}, {"order": "spins opposed in all of the Cr–Cr pairs at 2.75 Å, none at 3.13 Å and none at 4.80 Å", "energy_meV_per_magnetic_atom": 51}]}, "ground_state": {"method": "r²SCAN", "program": "dft", "energy_above_hull_meV_per_atom": 22}, "notes_on_the_results": {"notes": ["By their coarse meshes of k-points, the list's energies can be several meV off.", "Spins are opposed in half of the Cr–Cr pairs at 2.74 Å and in all at 2.97 Å. The spins form (101) layers 1.1 to 1.8 Å apart, two up and two down.", "This is the lowest state found from 17 collinear starts. The list's distances and energies, per Cr, are from rougher runs with fewer k-points, on the structure relaxed from parallel spins. With the two compared states relaxed and with the full k-points, this state lies 72 meV per Cr below parallel spins. The list leaves out further states, from +10.2 up."]}}